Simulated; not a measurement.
{"formula": "Pd3As", "space_group": "I-4", "property": "plasma frequency and Fermi velocity", "method": {"name": "r²SCAN", "program": "The DFT code and BoltzTraP2 26.3.1", "known_error": "In our tests on 28 metals, its plasma frequencies missed the measured ones by 13% in the median and were mostly too high, most of all in the magnets Fe and FeSn, at 1.7 and 2.6 times the measured."}, "notes": ["BoltzTraP2 interpolated the bands from 294 irreducible k-points. The sums over the Fermi surface are at 300 K, without spin–orbit coupling. The plasma frequency is Drude's, unscreened. All electrons are taken to have one mean free path λ, which isn't calculated. Correlations that make electrons heavier are left out."], "caution": "The crystal's structure or ground state is in some doubt; see the notes after the results.", "structure": {"cell": {"a": 10.06, "c": 4.842}, "sites": [["Pd", "8g", 0.0322, 0.1352, 0.2273], ["Pd", "8g", 0.076, 0.6119, 0.0103], ["Pd", "8g", 0.1723, 0.7208, 0.4947], ["As", "8g", 0.0446, 0.2181, 0.7297]], "relaxed_in": "r²SCAN", "starting_structure": "a calculated one from the Materials Project"}, "values": {"plasma_frequency_eV": 2.62, "rms_fermi_velocity_1e5_m_per_s": 3.27, "resistivity_times_mean_free_path_1e-16_ohm_m2": 25.1, "lowest_plasma_frequency_eV": 2.19, "highest_plasma_frequency_eV": 3.32, "resistivity_times_mean_free_path_along_best_axis_1e-16_ohm_m2": 16.3, "resistivity_times_mean_free_path_along_worst_axis_1e-16_ohm_m2": 34.4}, "ground_state": {"method": "r²SCAN", "program": "dft", "energy_above_hull_meV_per_atom": 0, "magnetic_order": "none"}, "notes_on_the_results": {"notes": ["The plasma frequency is 2.19 eV in the ab plane and 3.32 along c, with a root mean square of 2.62.", "The resistivity times λ is 34.4 × 10⁻¹⁶ Ω m² in the ab plane and 16.3 along c, with a harmonic mean of 25.1.", "The remaining notes are on the crystal's structure and ground state.", "Learned potentials relaxed some other structures of this formula and put them higher, and DFT didn't calculate them, so one may still be lower."]}, "run_times": {"this_property": ["r²SCAN single point with band energies, 5 runs (16 atoms, 180 k-points): from 19 s (bands at 50 k-points) to 71 s (bands at 320 k-points) on 16 vCPUs, summing to 4.1 min.", "BoltzTraP2, band interpolation and Boltzmann transport, 3 runs (16 atoms, 7 bands): from 3 s (50 irreducible k-points) to 4 s (294 irreducible k-points) on 4 vCPUs (AMD EPYC), summing to 11 s.", "Together these used 66 vCPU-minutes."]}}